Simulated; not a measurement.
{"subject": "Diffusion of one Re adatom on graphene", "series": ["Adatoms on graphene, in which the adatom changes", "Re adatoms on free-standing monolayers, in which the monolayer changes"], "substrate": "The cell has C₅₀ and one adatom, in 12.27 × 12.27 Å at 60°, and is 15.5 Å high. The sheet is free-standing, with no atom held, and its unstrained r²SCAN+rVV10 lattice constant is 2.455 Å. The clean slab was relaxed in each semilocal method, also from one random shake, which found nothing lower by over 0.02 eV.", "method": {"r²SCAN+rVV10": "Plane-wave PAW in the DFT code, with a cutoff of 450 eV (the middle of a smooth one), 4 × 4 k-points centred on Γ, Gaussian smearing of 0.05 eV extrapolated to zero, and a dipole correction. Spin is collinear, with a free moment. Each site and saddle is converged to 0.03 eV/Å on DFT's own forces, and each saddle's DFT curvature along its path is negative or nearly zero, unless a doubt says otherwise. Forces had an SCF tolerance of 1e-6 eV an atom, which is looser than the default. Each energy had the default, and the program's search for lower electronic states.", "rev-vdW-DF2": "Converged in the same way at its own lattice constant (+0.4%), with a cutoff of 420 eV. r²SCAN+rVV10's points didn't give its barriers, so it had a search of its own, from those paths.", "PBEsol": "Converged in the same way at its own lattice constant (+0.2%), with a cutoff of 420 eV. r²SCAN+rVV10's points didn't give its barriers, so it had a search of its own, from those paths.", "search": "The learned potential PET-MAD-S v1.6.0 and then PET-OMat-S v1.0.0, corrected to this case's 41 r²SCAN+rVV10 points, proposed the structures. From 4 unlike places it found 2 sites and traced 3 paths between sites. Exchange with the surface's atoms isn't covered. Every energy here is DFT's, but which sites a saddle joins, and the stability of each point in other directions, rest on that corrected potential.", "left_out": "The energies have no zero-point or thermal part, and no spin–orbit coupling. The cell is neutral, and the surface has no defects but those named."}, "known_errors": ["Against 87 measured barriers on flat faces, mostly of metals, r²SCAN+rVV10's median error is 26% (0.08 eV), more often too high than too low, which misses our mark of 20%. Between cases that share an adatom or a substrate and differ by over 0.1 eV, it has the right order in 169 of 186 pairs, with a mean error of 47% of the mean difference. The measurements have errors too, and those of different laboratories sometimes differ severalfold. Only 9 of them aren't on metals (Ge(001), Si(001), TiO2(110), graphene), and there the median error is 31% (0.09 eV), or 26% in PBEsol.", "Against 26 measured adsorption energies of metal atoms, nearly all on metals, r²SCAN+rVV10's median error is 26% (0.53 eV; always guessing the measured median gives 15%), and it binds too strongly in 21. That misses our mark of 10%.", "A harder search from other starts, begun on another potential, was made for 10 random cases of this sort. It changed 1 of 8 barriers by over 0.03 eV (+0.03 eV), and 1 more had a value in only one of the searches. Rearranged structures are only met by chance, and it met one over 0.1 eV below the usual search's lowest in none of those cases. In one its lowest site was 0.4 eV (15%) higher.", "In 5 random cases on sheets, a wider cell changed barriers by a mean of 0.01 eV (2% of their mean size) and at most 0.02 eV, and adsorption energies by a mean of 0.03 eV (1% of their mean size) and at most 0.08 eV. In 1 case the larger cell gave no barrier."], "meanings": "An adsorption energy is from the clean slab and the free atom, and is negative where the atom binds. A barrier for hopping is the highest saddle on the lowest route that was found from the adatom's lowest site to a copy of it, less that site's energy. A structure counts as rearranged, and not as a site, if an atom of the slab has left its place, or if the adatom lies over 2 Å below where it would touch the slab from above (by covalent radii).", "doubts": ["Some of these results are doubtful; see the notes after them."], "energies_eV": {"barrier for hopping, in the easiest direction": {"r²SCAN+rVV10": 0.0, "rev-vdW-DF2": 0.001, "PBEsol": 0.52}, "adsorption energy": {"r²SCAN+rVV10": -0.216, "rev-vdW-DF2": -0.198, "PBEsol": -0.761}}, "agreement_between_methods": ["The barrier for hopping spans 0.520 eV among these 3 methods, or 299% of their mean size.", "The adsorption energy spans 0.563 eV among these 3 methods, or 144% of their mean size.", "They agree on the sign of each energy that more than one of them gives."], "rates_per_second": {"about": "At 25, 100, 250 and 400 °C, for crossing one copy of that saddle from the site that its barrier counts from, by transition-state theory with no tunnelling or recrossing. The prefactors haven't been checked against measurements, and an error of 0.1 eV in a barrier changes a rate 49-fold at 25 °C and 5.6-fold at 400 °C.", "hopping, in the easiest direction": {"prefactor": "6.2e12, 7.8e12, 1.1e13, 1.4e13 (assumed to be kT/h, so these rates may be tenfold off or more)", "note": "The barrier is under 3 kT from 25 °C in r²SCAN+rVV10 and rev-vdW-DF2. The motion is then no longer by separate hops, and the rate is only a scale.", "r²SCAN+rVV10": "6.2e12, 7.8e12, 1.1e13, 1.4e13", "rev-vdW-DF2": "6.0e12, 7.5e12, 1.1e13, 1.4e13", "PBEsol": "1.0e4, 7.4e5, 1.1e8, 1.8e9", "fastest_over_slowest": "6.2e8, 1.1e7, 1.0e5, 7.8e3"}}, "routes_in_r²SCAN+rVV10": {"barrier for hopping, in the easiest direction": "Routes of this height span the whole plane. On the corrected potential one of them has 4 moves, of 0.6, 0.7, 1.0 and 0.7 Å, and advances by (-2.5, 0.0) Å."}, "sites_and_saddles_in_r²SCAN+rVV10": {"lowest site": {"place": "0.6 Å from a hexagon's centre", "nearest_neighbours_A": "2 C at 3.40, 1 C at 3.59, 1 C at 3.60, 2 C at 3.78, 1 C at 4.01, 1 C at 4.02", "height_over_the_clean_slab's_outermost_atom_A": 3.24, "most_displaced_atom_of_the_slab": "C, by 0.02 Å", "adatom's_Bader_charge_e": 0.03, "adatom's_Hirshfeld_moment_muB": 4.94, "cell's_moment_muB": 5.0, "change_in_the_work_function_eV": 0.12, "atoms_around_the_adatom_A": "Re 0.00 0.00 0.00; C 0.28 0.92 -3.26; C -0.95 0.21 -3.26; C 1.51 0.21 -3.25; C -0.95 -1.21 -3.25; C 1.51 -1.20 -3.25; C 0.28 -1.91 -3.25; C 0.28 2.34 -3.25; C -2.18 0.92 -3.25"}, "saddle of the hop": {"energy_over_the_lowest_site_eV": 0.0, "place": "0.6 Å from a hexagon's centre", "nearest_neighbours_A": "1 C at 3.44, 1 C at 3.54, 1 C at 3.57, 1 C at 3.76, 1 C at 3.79, 1 C at 3.88, 1 C at 4.02", "height_over_the_clean_slab's_outermost_atom_A": 3.31, "most_displaced_atom_of_the_slab": "C, by 0.02 Å", "adatom's_Bader_charge_e": 0.03, "adatom's_Hirshfeld_moment_muB": 4.95, "cell's_moment_muB": 5.0, "change_in_the_work_function_eV": 0.12, "adatom's_rough_share_of_the_motion_along_the_path": 0.98, "atoms_around_the_adatom_A": "Re 0.00 0.00 0.00; C -0.70 -0.46 -3.33; C -0.70 0.96 -3.33; C 0.53 -1.17 -3.33; C 0.53 1.66 -3.33; C 1.75 -0.46 -3.33; C 1.75 0.95 -3.33; C -1.93 -1.17 -3.32; C -1.93 1.66 -3.32"}}, "in_the_other_searches": {"rev-vdW-DF2": {"lowest site": {"place": "a hexagon's centre", "nearest_neighbours_A": "4 C at 3.68, 2 C at 3.69", "size_of_the_adatom's_moment_muB": 4.95}, "saddle of the easiest hop": {"place": "0.7 Å from a hexagon's centre", "nearest_neighbours_A": "1 C at 3.48, 1 C at 3.60, 1 C at 3.62, 1 C at 3.85, 1 C at 3.87, 1 C at 3.97, 1 C at 4.03", "size_of_the_adatom's_moment_muB": 4.94}}, "PBEsol": {"lowest site": {"place": "a hexagon's centre", "nearest_neighbours_A": "1 C at 2.14, 1 C at 2.15, 1 C at 2.16, 1 C at 2.19, 1 C at 2.20, 1 C at 2.23", "size_of_the_adatom's_moment_muB": 0.74}, "saddle of the easiest hop": {"place": "0.5 Å from a hexagon's centre", "nearest_neighbours_A": "1 C at 2.17, 2 C at 2.37", "size_of_the_adatom's_moment_muB": 4.39}}}, "clean_surface": {"work_function_eV": {"r²SCAN+rVV10": 4.27, "rev-vdW-DF2": 4.4, "PBEsol": 4.31}}, "free_atom": {"moment_muB": {"r²SCAN+rVV10": 5.0, "rev-vdW-DF2": 5.0, "PBEsol": 5.0}}, "notes_on_the_results": {"doubts": ["The search in rev-vdW-DF2 ended with a site or path that DFT hadn't converged and that might change a barrier.", "In PBEsol the spin differs between a site and its saddle. The barrier assumes that it changes freely, and a crossing of the two states elsewhere on the path could lie higher.", "The methods give the adatom unlike spins at its lowest site, with 4.9 μB in r²SCAN+rVV10, 4.9 μB in rev-vdW-DF2 and 0.7 μB in PBEsol."]}, "run_times": ["r²SCAN+rVV10 scan of a sheet's lattice constant in the DFT code (2 atoms): 6 s on 8 vCPUs (AMD EPYC).", "r²SCAN+rVV10 relaxation of a clean slab (50 atoms): 67 s on 16 vCPUs (AMD EPYC).", "search for sites and paths on the learned potential PET-MAD-S v1.6.0 (51 atoms): 82 s on 8 vCPUs (Intel Xeon).", "r²SCAN+rVV10 single points that steer the search in the DFT code, 5 runs (51 atoms): 140 to 732 s each on 16 vCPUs (Intel Xeon).", "search for sites and paths on the learned potential PET-OMat-S v1.0.0, corrected to the DFT points so far, 12 runs (51 atoms): 103 to 287 s each on 8 vCPUs (AMD EPYC, Intel Xeon).", "r²SCAN+rVV10 points that settle a minimum, and its search for lower states, in the DFT code, 2 runs (51 atoms): 190 to 470 s each on 16 vCPUs (AMD EPYC, Intel Xeon).", "r²SCAN+rVV10 points that settle a saddle, and its search for lower states, in the DFT code, 3 runs (51 atoms): 343 to 1,077 s each on 16 vCPUs (AMD EPYC, Intel Xeon).", "r²SCAN+rVV10 single point of a clean slab, with the search for lower states, in the DFT code (50 atoms): 53 s on 16 vCPUs (AMD EPYC).", "r²SCAN+rVV10 states of a free atom in the DFT code (1 atoms): 34 s on 8 vCPUs (AMD EPYC).", "r²SCAN+rVV10 single points for the adatom's vibrations in the DFT code, 2 runs (51 atoms): 142 to 269 s each on 16 vCPUs (AMD EPYC).", "rev-vdW-DF2 scan of a sheet's lattice constant in the DFT code (2 atoms): 8 s on 8 vCPUs (AMD EPYC).", "rev-vdW-DF2 relaxation of a clean slab, 2 runs (50 atoms): 6 to 47 s each on 16 vCPUs (AMD EPYC).", "rev-vdW-DF2 single point of a clean slab, with the search for lower states, in the DFT code (50 atoms): 43 s on 16 vCPUs (AMD EPYC).", "rev-vdW-DF2 states of a free atom in the DFT code (1 atoms): 17 s on 8 vCPUs (AMD EPYC).", "rev-vdW-DF2 points that settle a minimum, and its search for lower states, in the DFT code, 6 runs (51 atoms): 91 to 410 s each on 16 vCPUs (AMD EPYC, Intel Xeon).", "rev-vdW-DF2 points that settle a saddle, and its search for lower states, in the DFT code, 3 runs (51 atoms): 196 to 1,069 s each on 16 vCPUs (AMD EPYC, Intel Xeon).", "rev-vdW-DF2 single points that steer the search in the DFT code, 4 runs (51 atoms): 38 to 200 s each on 16 vCPUs (AMD EPYC, AMD EPYC 9755, Intel Xeon).", "PBEsol scan of a sheet's lattice constant in the DFT code (2 atoms): 5 s on 8 vCPUs (AMD EPYC).", "PBEsol relaxation of a clean slab, 2 runs (50 atoms): 5 to 38 s each on 16 vCPUs (AMD EPYC).", "PBEsol single point of a clean slab, with the search for lower states, in the DFT code (50 atoms): 46 s on 16 vCPUs (AMD EPYC).", "PBEsol states of a free atom in the DFT code (1 atoms): 11 s on 8 vCPUs (AMD EPYC).", "PBEsol points that settle a minimum, and its search for lower states, in the DFT code, 4 runs (51 atoms): 104 to 274 s each on 16 vCPUs (AMD EPYC, Intel Xeon).", "PBEsol points that settle a saddle, and its search for lower states, in the DFT code, 2 runs (51 atoms): 211 to 612 s each on 16 vCPUs (AMD EPYC, Intel Xeon).", "PBEsol single points that steer the search in the DFT code, 3 runs (51 atoms): 42 to 137 s each on 16 vCPUs (Intel Xeon, Intel Xeon 6975P-C)."]}